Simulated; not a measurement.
{"formula": "C15H18N4O3", "space_group": "P2_1", "property": "orbital make-up of the electronic states", "method": {"name": "r²SCAN+rVV10, with Löwdin's projections of the states", "program": "our DFT code", "known_error": "In our tests on 61 crystals, our DFT code and VASP agreed within 0.05 eV on a centre and 1 point on a share nine times in ten, but another choice of orbitals often changes a share by 10 to 60% of itself, and typically moves a centre by 0.1 eV, or by 0.3 for an early metal's d and 0.7 for a metal's p."}, "notes": ["Our DFT code projects the states on free atoms' orbitals, made orthogonal by Löwdin's method, and our own script averages over energy, so counts and shares are approximate.", "A shell's centre is the mean energy of the middle 80% of its filled states, over all its element's atoms, and its marks are the means around their 10% and 90% points. Its count includes its share of the bonds, so a formally empty shell has one too.", "What a shell has below the lowest energy that is counted, as in the 2s bands of N, O and F, is left out, so its count can be short.", "Energies are from the valence-band top, and states are counted down to −12 eV. A shell may have gaps between its marks, so its centre is a mean and needn't be a level. Weight in a distant band can pull a mark far out, and the centre too.", "The shares of the highest filled and the lowest empty state are means over any states that are degenerate with them. Those within 0.3 eV can differ, since a flatter band nearby can outweigh that state.", "The rest of the states lies in shells that aren't named, such as most elements' outer s, or in no orbital, as between the atoms.", "The remaining notes are on the crystal's structure and ground state.", "In a crystal of molecules, the gap in r²SCAN+rVV10 was typically 35 to 45% narrower than by G₀W₀ in our tests."], "structure": {"cell": {"a": 7.496, "b": 9.212, "c": 10.155, "beta": 95.72}, "sites": [["C", "2a", 0.0058, 0, 0.0659], ["C", "2a", 0.049, 0.0584, 0.1914], ["C", "2a", 0.0607, 0.6642, 0.7595], ["C", "2a", 0.1426, 0.5504, 0.0137], ["C", "2a", 0.1815, 0.4999, 0.1542], ["C", "2a", 0.2115, 0.7121, 0.8396], ["C", "2a", 0.2396, 0.6296, 0.2405], ["C", "2a", 0.2522, 0.6583, 0.9685], ["C", "2a", 0.272, 0.083, 0.3747], ["C", "2a", 0.2511, 0.1897, 0.8872], ["C", "2a", 0.3024, 0.8642, 0.6671], ["C", "2a", 0.3005, 0.2915, 0.778], ["C", "2a", 0.4129, 0.7166, 0.0528], ["C", "2a", 0.4118, 0.1509, 0.9862], ["C", "2a", 0.4664, 0.238, 0.7164], ["H", "2a", 0.0287, 0.7092, 0.6618], ["H", "2a", 0.0634, 0.4488, 0.1887], ["H", "2a", 0.0935, 0.9189, 0.0293], ["H", "2a", 0.133, 0.7111, 0.2366], ["H", "2a", 0.1435, 0.2392, 0.9361], ["H", "2a", 0.1812, 0.0791, 0.4524], ["H", "2a", 0.1751, 0.9218, 0.6465], ["H", "2a", 0.1962, 0.0915, 0.8386], ["H", "2a", 0.2724, 0.5992, 0.3433], ["H", "2a", 0.2888, 0.4182, 0.1628], ["H", "2a", 0.2992, 0.1964, 0.3518], ["H", "2a", 0.3099, 0.7743, 0.5975], ["H", "2a", 0.327, 0.4014, 0.8179], ["H", "2a", 0.3965, 0.0283, 0.409], ["H", "2a", 0.4126, 0.9389, 0.6566], ["H", "2a", 0.3926, 0.1868, 0.0861], ["H", "2a", 0.4176, 0.8342, 0.037], ["H", "2a", 0.4289, 0.0333, 0.9897], ["O", "2a", 0.2006, 0.0065, 0.259], ["O", "2a", 0.326, 0.8146, 0.8009], ["O", "2a", 0.4725, 0.2357, 0.5959], ["N", "2a", 0.1286, 0.4423, 0.4893], ["N", "2a", 0.1451, 0.2948, 0.6786], ["N", "2a", 0.1496, 0.3737, 0.5825], ["N", "2a", 0.401, 0.6911, 0.1945]], "relaxed_in": "r²SCAN+rVV10", "starting_structure": "a measured one from the Crystallography Open Database"}, "values": {"filled_shells": {"C 2p": {"electrons_per_atom": 2.8, "centre_eV": -5.5, "lower_mark_eV": -9.5, "upper_mark_eV": -1.9}, "H 1s": {"electrons_per_atom": 0.7, "centre_eV": -5.61, "lower_mark_eV": -10.0, "upper_mark_eV": -2.6}, "O 2p": {"electrons_per_atom": 4.3, "centre_eV": -4.17, "lower_mark_eV": -7.9, "upper_mark_eV": -0.8}, "N 2p": {"electrons_per_atom": 3.1, "centre_eV": -5.41, "lower_mark_eV": -9.4, "upper_mark_eV": -1.1}}, "shares_within_0.3_eV_of_the_valence_band_top_percent": {"C 2p": 65, "O 2p": 25, "H 1s": 5, "N 2p": 4, "the rest": 2}, "shares_within_0.3_eV_of_the_conduction_band_bottom_percent": {"N 2p": 78, "C 2p": 8, "H 1s": 3, "O 2p": 1, "the rest": 11}, "shares_of_the_highest_filled_state_percent": {"C 2p": 64, "O 2p": 25, "H 1s": 5, "N 2p": 4, "the rest": 2}, "shares_of_the_lowest_empty_state_percent": {"N 2p": 78, "C 2p": 7, "H 1s": 4, "the rest": 11}}, "ground_state": {"method": "r²SCAN+rVV10", "program": "our DFT code", "energy_above_hull_meV_per_atom": 256, "magnetic_order": "none"}, "run_times": {"this_property": ["Our DFT code, r²SCAN+rVV10 single point with density of states (80 atoms, 36 k-points, 288-point k-mesh for the density of states): 6.8 min on 16 vCPUs (Intel Xeon)."]}}